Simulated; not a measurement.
{"formula": "Hg3SiS2F6", "space_group": "P-3m1", "property": "lattice thermal conductivity", "of": {"temperature_K": 300}, "method": {"name": "harmonic phonons by finite displacements in r²SCAN+rVV10", "program": "Our DFT code for the forces and phonopy 4.13 for the interpolation, with our own scripts for the force constants and sums", "known_error": "In our tests of r²SCAN, 11 of 136 crystals with a measured structure had an imaginary mode, and in 7 crystals whose lowest mode was at 20i to 73i cm⁻¹, VASP's lay within 9 cm⁻¹ of it."}, "notes": ["The values leave out spin–orbit coupling.", "The remaining notes are on the crystal's structure and ground state.", "The gap of a halide in r²SCAN+rVV10 is typically 25 to 35% too narrow, by our tests."], "caution": "Some of these results are doubtful; see the notes after them.", "structure": {"cell": {"a": 7.291, "c": 4.421}, "sites": [["Hg", "3e", 0.5, 0, 0], ["Si", "1b", 0, 0, 0.5], ["S", "2d", "1/3", "2/3", 0.241], ["F", "6i", 0.1104, 0.8896, 0.282]], "relaxed_in": "r²SCAN+rVV10", "starting_structure": "a calculated one from the Materials Project"}, "values": {"conductivity_W_per_m_K": null}, "ground_state": {"method": "r²SCAN+rVV10", "program": "our DFT code", "energy_above_hull_meV_per_atom": 53, "magnetic_order": "none"}, "notes_on_the_results": {"notes": ["No conductivity was calculated, since the Boltzmann equation needs every phonon to be real.", "There are imaginary modes at 3 of the 4 wavevectors that were calculated. The lowest calculated mode is 47i cm⁻¹ at M. It has 99% of its kinetic energy on F, and moves the atoms mostly perpendicular to c. F moves furthest. So the crystal would distort at 0 K, unless zero-point motion prevents it. Heat can make such a structure stable, which harmonic phonons can't show.", "The remaining notes are on the crystal's structure and ground state.", "The crystal lies 53 meV per atom above another structure of this formula, one from Alexandria in space group C2/m."]}, "run_times": {"this_property": ["Our DFT code, r²SCAN+rVV10 single point, 13 runs (12 atoms, 72 k-points): 14 to 23 s each on 4 vCPUs (AMD EPYC), summing to 4.2 min.", "Our DFT code, r²SCAN+rVV10 single point, 28 runs (24 atoms, 36 k-points): 9 to 19 s each on 16 vCPUs (AMD EPYC), summing to 6.3 min.", "Our DFT code, r²SCAN DFPT permittivity and Born charges with their ground state (12 atoms, 60 k-points, further k-points of its own for the field's response): 15 s on 16 vCPUs (AMD EPYC).", "phonopy, phonon spectrum and thermal properties from given force constants (12 atoms): 5 s on 4 vCPUs (AMD EPYC).", "phonopy, phonon density of states from given force constants (12 atoms): 2 s on 4 vCPUs (AMD EPYC).", "Together these used 2.0 vCPU-hours."]}}